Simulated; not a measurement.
{"material": "amorphous SiO₂/largely crystalline HfO₂ with an oxide layer of 50% W and 50% Yb, at 10.9×10¹⁴ cations/cm²", "family": "thinner and thicker dipole layers between amorphous silica and largely crystalline hafnia", "design": {"dopant": "Yb", "codopant": "W", "share": 50, "cations": 12}, "added_cations_1e14_per_cm2": {"W": 5.44, "Yb": 5.44}, "method": "Learned potentials made this structure. NEP89 quenched the two films, and PET-MAD relaxed them, and then, with every mass set to 25 u, melted the middle of the stack at 5000 K, held it at 3200 K for 4.5 ps, cooled it to 1400 K in 9 ps and then to 100 K, and relaxed it. r²SCAN in VASP at 420 eV (PAW, Γ point, dipole correction) then relaxed it for up to 12 steps, towards 0.12 eV/Å. Atoms tagged 0 stayed where the potentials put them, and those tagged 2 moved as one body. A threshold shift is the vacuum step of a blank, which is the same stack with a layer of HfO₂, less this stack's. The learned potential is poor for open 4f shells, so it melted Lu in place of Yb, and only the DFT relaxation tells the two apart. There Yb is trivalent, with its 4f electrons held in the core, so their levels are left out of the gap. Our DFT code has no PAW file of Eu, Gd or Yb with 4f in the core, so VASP calculated these cells. The undoped ones are our DFT code's. The blank's layer has as many cations as this one. What HSE06 adds to the blank is taken from a blank with eight. No cell was tested for whether bonds still join the silica to the hafnia.", "check_against_measurements": "At this dose the method failed its check. With La, Al and Y, mean shifts from the blank were 0.37 V off, where predicting no shift gives 0.29, though the three came out in the measured order. From the stack with no layer, which wasn't the check's zero, they were 0.20 V off. The measured values were interpolated or scaled from other doses, and the other elements and quantities are unchecked at this one. No measured shift was compared for W. No measured shift was compared for Yb.", "limits": "There is no silicon channel, gate metal or fixed charge, and the layer was put at the interface by hand. The potentials have no explicit long-range electrostatics. PET-MAD's energies favour large dipoles more than r²SCAN's do, so it probably exaggerates differences between layers. The slab's free faces can set its gap. The melt's height is fixed by an assumed volume for each oxide, which the added thickness mostly repeats.", "note": "This is one small glass. Its step scatters from glass to glass by 0.6 to 1.2 V, depending on the layer, so only the mean of many is a prediction. A state's shares are of its weight inside VASP's PAW spheres, and another division would give other shares.", "zero_of_the_shifts": "The blank only adds HfO₂ to HfO₂, which should shift nothing, yet its vacuum step lies 0.41 ± 0.05 V from that of the stack with no layer, for an unknown cause. So the zero of these shifts is unsure by about that much, and those from the blank were mostly more negative than the measured ones. This layer's mean shift is negative from the blank and positive from the stack with no layer, so the calculation doesn't show which way it moves a threshold.", "threshold_shift_of_all_cells_V": {"mean": -0.281, "standard_error": 0.092, "cells": 128, "mean_from_the_stack_with_no_layer": 0.129}, "r2SCAN": {"vacuum_step_hafnia_less_silica_eV": 0.001, "slab_gap_eV": 2.206, "highest_filled_state_shares": {"Si": 0.0, "O": 0.94, "Hf": 0.06, "W": 0.0, "Yb": 0.0}, "lowest_empty_state_shares": {"Si": 0.0, "O": 0.23, "Hf": 0.04, "W": 0.69, "Yb": 0.05}, "threshold_shift_V": -1.625, "largest_force_left_eV_per_angstrom": 0.155, "dopants": {"W": {"effective_coordination_number": 4.79, "oxygen_bond_angstrom": 1.868, "share_of_its_oxygens_on_Si": 0.2, "share_of_its_oxygens_on_Hf": 0.47}, "Yb": {"effective_coordination_number": 5.45, "oxygen_bond_angstrom": 2.198, "share_of_its_oxygens_on_Si": 0.35, "share_of_its_oxygens_on_Hf": 0.27}}, "Si_O_Si_bridges": 42, "oxygens_on_one_Si": 12, "O_O_bonds": 0}, "structure_from_the_learned_potentials": {"cell_angstrom": [10.5, 10.5, 32.0], "elements": "Si Si O O O O Si Si O Si Si Si O O Si O O O O O Si Si Si O Si Si O O Si Si O Si O O O O O Si Si O O O O O O O O O O O Si O Si O O O Si O O O Si O O O O O O O O Si Si O O O O O Hf Hf Hf O O O Hf O O O O O Hf O Hf O Hf O O O O Hf O O Hf O Hf Hf Hf O O Hf Hf O Hf O O O O O Hf O O O O O Hf Hf Hf O Hf O Hf O O O O O O Hf O O O O O Hf O Hf O W O W O O O O O O Yb O O O Yb W O O Yb O O O O O O Yb W W Yb O O O Yb O O O W O O", "tags": "111011101000100000101010100111110001000011100110010010100101111001100101112111111212122221212121122212221112112222121112212121122211112222221121111111111111111111111111111111111111111", "positions_angstrom": [[10.417, 10.372, 11.022], [8.062, 1.096, 9.333], [2.2, 5.831, 9.775], [2.651, 1.291, 7.376], [4.613, 10.153, 13.642], [4.759, 7.765, 12.448], [3.886, 9.057, 12.774], [8.625, 1.405, 6.266], [8.186, 7.082, 12.503], [2.862, 2.906, 7.306], [1.826, 6.92, 8.659], [10.411, 3.842, 6.217], [4.656, 4.767, 13.334], [6.499, 3.457, 7.54], [7.624, 4.631, 7.584], [4.256, 3.054, 6.385], [7.015, 5.874, 6.76], [8.949, 10.359, 5.844], [7.084, 8.522, 14.81], [7.37, 8.236, 5.718], [10.166, 0.75, 14.011], [3.783, 0.12, 7.413], [2.426, 4.265, 10.062], [3.461, 9.398, 6.382], [7.678, 9.913, 15.374], [7.291, 8.768, 8.924], [8.755, 1.414, 7.91], [10.023, 6.211, 10.913], [10.291, 4.673, 11.455], [7.521, 3.918, 10.401], [1.994, 8.097, 16.37], [4.818, 3.729, 12.098], [2.096, 7.242, 5.513], [6.136, 8.044, 8.034], [7.091, 1.838, 5.78], [8.53, 7.26, 19.248], [9.135, 4.276, 7.129], [0.604, 6.722, 6.0], [6.324, 7.329, 6.571], [3.176, 3.6, 8.765], [0.118, 0.481, 12.5], [9.96, 8.816, 11.228], [7.289, 2.389, 9.932], [7.843, 4.937, 9.147], [9.776, 2.42, 5.634], [7.732, 7.86, 10.198], [1.67, 8.326, 9.422], [1.421, 3.504, 6.8], [3.222, 7.095, 7.836], [8.819, 3.964, 11.375], [3.409, 7.758, 6.358], [8.639, 8.682, 7.965], [9.022, 7.496, 11.175], [4.869, 7.239, 5.849], [3.239, 9.51, 11.357], [10.0, 7.893, 5.735], [8.78, 8.806, 6.317], [1.269, 0.134, 10.162], [7.026, 10.352, 9.172], [6.174, 4.443, 11.248], [10.213, 3.938, 14.425], [9.858, 8.392, 15.838], [0.899, 3.866, 10.55], [5.224, 0.85, 7.189], [3.758, 9.966, 8.874], [0.296, 4.542, 13.017], [3.483, 3.934, 11.214], [0.204, 5.249, 5.38], [0.657, 6.54, 7.618], [2.536, 9.61, 9.934], [5.748, 2.313, 6.668], [9.212, 0.694, 10.365], [4.616, 0.632, 17.749], [0.406, 7.22, 13.964], [7.896, 2.497, 26.615], [0.674, 7.364, 20.415], [10.007, 5.833, 19.745], [2.868, 1.674, 17.474], [7.299, 9.264, 21.215], [6.919, 5.694, 22.916], [0.814, 9.458, 22.885], [2.647, 6.002, 26.608], [0.107, 7.61, 22.404], [10.338, 2.5, 26.558], [6.325, 7.597, 20.781], [7.898, 5.996, 26.61], [2.64, 9.501, 26.612], [10.292, 7.752, 24.601], [9.043, 7.749, 26.188], [1.438, 6.016, 23.02], [6.456, 9.497, 25.087], [5.594, 5.738, 17.01], [9.044, 0.746, 26.19], [4.308, 5.993, 22.114], [7.569, 4.244, 24.798], [8.916, 4.769, 18.148], [1.203, 2.21, 22.875], [3.79, 0.748, 26.188], [5.042, 0.747, 24.603], [7.571, 0.744, 24.802], [2.61, 1.988, 21.295], [5.043, 7.746, 24.601], [3.79, 7.75, 26.185], [3.793, 4.249, 26.189], [10.332, 0.765, 22.42], [9.544, 5.529, 21.672], [3.934, 2.867, 22.537], [1.207, 6.002, 25.082], [0.148, 0.642, 19.055], [6.685, 6.087, 14.653], [6.456, 5.996, 25.086], [7.57, 7.748, 24.8], [5.042, 4.247, 24.605], [10.294, 0.748, 24.602], [3.154, 3.985, 17.451], [10.339, 6.001, 26.555], [8.282, 4.208, 22.702], [4.756, 4.7, 19.696], [9.06, 0.28, 20.626], [2.32, 7.752, 24.793], [2.322, 0.751, 24.796], [2.949, 2.483, 19.338], [6.456, 2.494, 25.088], [5.983, 5.774, 21.157], [1.204, 9.501, 25.082], [6.636, 2.631, 23.04], [5.339, 1.082, 22.539], [10.334, 9.501, 26.557], [1.207, 2.5, 25.084], [2.645, 2.501, 26.613], [6.683, 9.566, 19.149], [9.558, 2.396, 19.104], [1.05, 0.75, 20.778], [3.771, 0.468, 21.521], [5.081, 9.497, 26.555], [9.044, 4.245, 26.185], [5.087, 2.497, 26.561], [5.089, 6.001, 26.561], [7.892, 9.497, 26.62], [2.321, 4.25, 24.798], [6.524, 0.861, 20.929], [3.083, 4.732, 22.783], [10.293, 4.246, 24.599], [7.931, 2.118, 20.372], [8.807, 2.815, 16.568], [3.052, 4.63, 19.189], [4.196, 6.908, 15.2], [6.328, 0.107, 17.782], [7.082, 1.599, 18.399], [0.502, 4.168, 15.885], [8.849, 4.766, 14.699], [1.994, 10.419, 18.318], [0.808, 1.964, 17.481], [0.075, 6.901, 17.809], [6.092, 6.314, 12.637], [8.709, 0.093, 14.339], [8.872, 8.432, 22.055], [3.357, 2.204, 15.583], [5.033, 1.484, 14.474], [10.152, 3.499, 17.502], [5.848, 3.327, 15.571], [2.818, 6.373, 18.902], [4.146, 4.446, 15.531], [8.078, 9.677, 16.981], [7.904, 6.907, 16.687], [9.09, 2.413, 22.08], [10.144, 2.329, 14.251], [5.52, 8.697, 16.962], [0.742, 10.415, 14.918], [8.784, 6.96, 14.544], [1.157, 8.55, 14.894], [5.735, 7.229, 15.958], [7.374, 4.494, 16.322], [0.814, 4.495, 18.829], [2.336, 4.271, 20.948], [5.173, 2.272, 12.54], [1.697, 8.24, 18.556], [6.352, 9.765, 22.903], [2.52, 8.72, 13.706], [10.15, 9.309, 18.487], [9.093, 7.953, 17.671], [7.378, 4.073, 20.819], [6.527, 0.498, 15.775]]}, "structure_after_r2SCAN": {"cell_angstrom": [10.5, 10.5, 32.0], "elements": "Si Si O O O O Si Si O Si Si Si O O Si O O O O O Si Si Si O Si Si O O Si Si O Si O O O O O Si Si O O O O O O O O O O O Si O Si O O O Si O O O Si O O O O O O O O Si Si O O O O O Hf Hf Hf O O O Hf O O O O O Hf O Hf O Hf O O O O Hf O O Hf O Hf Hf Hf O O Hf Hf O Hf O O O O O Hf O O O O O Hf Hf Hf O Hf O Hf O O O O O O Hf O O O O O Hf O Hf O W O W O O O O O O Yb O O O Yb W O O Yb O O O O O O Yb W W Yb O O O Yb O O O W O O", "tags": "111011101000100000101010100111110001000011100110010010100101111001100101112111111212122221212121122212221112112222121112212121122211112222221121111111111111111111111111111111111111111", "positions_angstrom": [[10.467, 10.436, 10.993], [8.06, 1.107, 9.342], [2.231, 5.842, 9.768], [2.651, 1.291, 7.376], [4.772, 10.354, 13.555], [5.041, 7.974, 12.375], [4.081, 9.197, 12.732], [8.625, 1.405, 6.266], [8.362, 7.155, 12.526], [2.862, 2.906, 7.306], [1.826, 6.92, 8.659], [10.411, 3.842, 6.217], [4.744, 4.956, 13.313], [6.499, 3.457, 7.54], [7.624, 4.631, 7.584], [4.256, 3.054, 6.385], [7.015, 5.874, 6.76], [8.949, 10.359, 5.844], [7.344, 8.688, 14.824], [7.37, 8.236, 5.718], [10.407, 0.902, 13.972], [3.783, 0.12, 7.413], [2.46, 4.283, 10.066], [3.461, 9.398, 6.382], [7.924, 10.093, 15.379], [7.291, 8.768, 8.924], [8.755, 1.414, 7.91], [10.075, 6.254, 10.826], [10.352, 4.731, 11.42], [7.563, 3.948, 10.426], [2.278, 8.295, 16.384], [4.882, 3.878, 12.108], [2.096, 7.242, 5.513], [6.136, 8.044, 8.034], [7.091, 1.838, 5.78], [8.872, 7.484, 19.281], [9.135, 4.276, 7.129], [0.604, 6.722, 6.0], [6.324, 7.329, 6.571], [3.176, 3.6, 8.765], [0.22, 0.596, 12.434], [10.029, 8.878, 11.204], [7.313, 2.417, 9.954], [7.843, 4.937, 9.147], [9.776, 2.42, 5.634], [7.779, 7.879, 10.2], [1.689, 8.327, 9.428], [1.421, 3.504, 6.8], [3.222, 7.095, 7.836], [8.877, 4.015, 11.381], [3.409, 7.758, 6.358], [8.639, 8.682, 7.965], [9.104, 7.55, 11.147], [4.869, 7.239, 5.849], [3.282, 9.556, 11.356], [10.0, 7.893, 5.735], [8.78, 8.806, 6.317], [1.305, 0.162, 10.105], [7.026, 10.352, 9.172], [6.248, 4.54, 11.259], [10.476, 4.09, 14.424], [10.126, 8.586, 15.83], [0.93, 3.879, 10.514], [5.224, 0.85, 7.189], [3.758, 9.966, 8.874], [0.436, 4.667, 12.949], [3.544, 4.02, 11.212], [0.204, 5.249, 5.38], [0.657, 6.54, 7.618], [2.558, 9.614, 9.943], [5.748, 2.313, 6.668], [9.232, 0.717, 10.347], [4.933, 0.842, 17.804], [0.644, 7.314, 13.988], [8.31, 2.837, 26.617], [1.03, 7.644, 20.407], [10.371, 6.103, 19.775], [3.214, 1.922, 17.547], [7.69, 9.563, 21.254], [7.338, 6.014, 22.928], [1.184, 9.798, 22.882], [3.06, 6.342, 26.61], [0.513, 7.948, 22.416], [10.752, 2.84, 26.56], [6.704, 7.906, 20.854], [8.312, 6.336, 26.612], [3.054, 9.841, 26.614], [10.706, 8.093, 24.603], [9.457, 8.089, 26.19], [1.85, 6.361, 23.027], [6.87, 9.837, 25.089], [5.891, 5.866, 17.024], [9.458, 1.086, 26.192], [4.715, 6.269, 22.154], [7.983, 4.584, 24.8], [9.27, 5.023, 18.153], [1.622, 2.54, 22.906], [4.204, 1.088, 26.19], [5.456, 1.087, 24.605], [7.985, 1.085, 24.804], [3.013, 2.285, 21.329], [5.457, 8.086, 24.603], [4.204, 8.09, 26.187], [4.206, 4.589, 26.191], [10.736, 1.118, 22.445], [9.951, 5.821, 21.696], [4.341, 3.191, 22.539], [1.621, 6.342, 25.084], [0.491, 0.897, 19.095], [6.961, 6.22, 14.688], [6.87, 6.336, 25.088], [7.984, 8.088, 24.802], [5.456, 4.587, 24.607], [10.708, 1.088, 24.604], [3.513, 4.202, 17.465], [10.753, 6.341, 26.557], [8.685, 4.526, 22.732], [5.132, 5.015, 19.718], [9.434, 0.581, 20.684], [2.734, 8.092, 24.795], [2.735, 1.091, 24.798], [3.379, 2.764, 19.386], [6.869, 2.834, 25.09], [6.38, 6.078, 21.196], [1.618, 9.842, 25.084], [7.056, 2.946, 23.04], [5.739, 1.407, 22.556], [10.748, 9.842, 26.559], [1.621, 2.84, 25.086], [3.059, 2.841, 26.615], [7.079, 9.818, 19.201], [9.888, 2.638, 19.113], [1.411, 1.138, 20.79], [4.166, 0.777, 21.562], [5.495, 9.837, 26.557], [9.457, 4.586, 26.187], [5.501, 2.837, 26.563], [5.503, 6.341, 26.563], [8.306, 9.837, 26.622], [2.735, 4.59, 24.8], [6.898, 1.176, 20.939], [3.46, 5.038, 22.79], [10.707, 4.586, 24.601], [8.311, 2.42, 20.427], [9.149, 3.024, 16.587], [3.423, 4.896, 19.203], [4.52, 7.108, 15.201], [6.666, 0.339, 17.822], [7.399, 1.855, 18.415], [0.835, 4.353, 15.833], [9.124, 4.929, 14.725], [2.319, 10.664, 18.377], [1.178, 2.216, 17.552], [0.404, 7.141, 17.825], [6.25, 6.438, 12.702], [8.953, 0.277, 14.355], [9.269, 8.698, 22.031], [3.639, 2.395, 15.646], [5.248, 1.634, 14.502], [10.497, 3.749, 17.524], [6.133, 3.52, 15.458], [3.167, 6.639, 18.847], [4.429, 4.647, 15.548], [8.362, 9.899, 16.976], [8.19, 7.118, 16.714], [9.498, 2.743, 22.094], [10.424, 2.478, 14.228], [5.838, 8.866, 17.049], [1.024, 10.551, 14.809], [9.03, 7.112, 14.555], [1.412, 8.678, 14.888], [6.053, 7.406, 16.02], [7.649, 4.629, 16.317], [1.171, 4.746, 18.83], [2.706, 4.574, 20.963], [5.239, 2.433, 12.574], [2.031, 8.486, 18.559], [6.778, 10.109, 22.929], [2.797, 8.763, 13.709], [10.435, 9.582, 18.483], [9.408, 8.188, 17.688], [7.78, 4.386, 20.837], [6.758, 0.66, 15.772]]}, "run_times": ["melt and quench of 2 cells with the learned potential PET-MAD, 64 runs (183 atoms): 2,363 to 5,221 s each on 4 vCPUs (AMD EPYC, Intel Xeon).", "r²SCAN relaxation in VASP, 128 runs (183 atoms): 1,918 to 6,652 s each on 16 vCPUs (AMD EPYC, Intel Xeon).", "HSE06 single point in VASP, 4 runs (183 atoms): 1,917 to 3,871 s each on 16 vCPUs (AMD EPYC)."]}